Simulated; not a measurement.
{"formula": "PdS2Cl6", "space_group": "P-1", "property": "orbital make-up of the electronic states", "method": {"name": "r²SCAN+rVV10, with Löwdin's projections of the states", "program": "our DFT code", "known_error": "In our tests on 61 crystals, our DFT code and VASP agreed within 0.05 eV on a centre and 1 point on a share nine times in ten, but another choice of orbitals often changes a share by 10 to 60% of itself, and typically moves a centre by 0.1 eV, or by 0.3 for an early metal's d and 0.7 for a metal's p."}, "notes": ["Our DFT code projects the states on free atoms' orbitals, made orthogonal by Löwdin's method, and our own script averages over energy, so counts and shares are approximate.", "A shell's centre is the mean energy of the middle 80% of its filled states, over all its element's atoms, and its marks are the means around their 10% and 90% points. Its count includes its share of the bonds, so a formally empty shell has one too.", "Energies are from the valence-band top, and states are counted down to −12 eV, or −17 for S 3p and Cl 3p. A shell may have gaps between its marks, so its centre is a mean and needn't be a level. Weight in a distant band can pull a mark far out, and the centre too.", "The shares of the highest filled and the lowest empty state are means over any states that are degenerate with them. Those within 0.3 eV can differ, since a flatter band nearby can outweigh that state.", "The rest of the states lies in shells that aren't named, such as most elements' outer s, or in no orbital, as between the atoms. Most metals' empty p shells aren't projected on, so their neighbours' counts and shares take in part of that weight."], "caution": "The crystal's structure or ground state is in some doubt; see the notes after the results.", "structure": {"cell": {"a": 4.2, "b": 6.851, "c": 8.141, "alpha": 104.19, "beta": 98.56, "gamma": 92.92}, "sites": [["Pd", "1a", 0, 0, 0], ["S", "2i", 0.3184, 0.2354, 0.2194], ["Cl", "2i", 0.0907, 0.4904, 0.2154], ["Cl", "2i", 0.2529, 0.1934, 0.45], ["Cl", "2i", 0.3058, 0.1473, 0.8395]], "relaxed_in": "r²SCAN+rVV10", "starting_structure": "a measured one from the Crystallography Open Database"}, "values": {"filled_shells": {"Pd 4d": {"electrons_per_atom": 8.8, "centre_eV": -2.08, "lower_mark_eV": -4.8, "upper_mark_eV": -0.3}, "S 3p": {"electrons_per_atom": 3.6, "centre_eV": null, "lower_mark_eV": null, "upper_mark_eV": -0.9}, "Cl 3p": {"electrons_per_atom": 5.2, "centre_eV": -2.95, "lower_mark_eV": -6.1, "upper_mark_eV": -1.0}}, "shares_within_0.3_eV_of_the_valence_band_top_percent": {"Pd 4d": 51, "Cl 3p": 39, "S 3p": 6, "the rest": 5}, "shares_within_0.3_eV_of_the_conduction_band_bottom_percent": {"Pd 4d": 33, "Cl 3p": 31, "S 3p": 26, "the rest": 10}, "shares_of_the_highest_filled_state_percent": {"Pd 4d": 48, "Cl 3p": 42, "S 3p": 7, "the rest": 3}, "shares_of_the_lowest_empty_state_percent": {"Pd 4d": 35, "Cl 3p": 30, "S 3p": 25, "the rest": 10}}, "ground_state": {"method": "r²SCAN+rVV10", "program": "our DFT code", "energy_above_hull_meV_per_atom": 4, "magnetic_order": "none"}, "notes_on_the_results": {"notes": ["Part of S 3p lies far down, among the s bands, which pull its lower mark down to −10.1 eV, and can pull its centre too, which comes out at −5.09 eV, so neither is given as a value.", "The remaining notes are on the crystal's structure and ground state.", "In our tests on crystals of molecules, so narrow a gap in r²SCAN+rVV10 was typically 25 to 40% narrower than HSE06's."]}, "run_times": {"this_property": ["Our DFT code, r²SCAN+rVV10 single point with density of states (9 atoms, 96 k-points, 882-point k-mesh for the density of states): 27 s on 16 vCPUs (AMD EPYC)."]}}